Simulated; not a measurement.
{"formula": "Ca4Ta2O9", "space_group": "P2_1/c", "property": "point defect", "of": {"defect": "Cl on O's site", "site": ["O", "4e", 0.172, 0.1702, 0.5533]}, "method": {"name": "r²SCAN supercell at one k-point, searched from several starting structures in PBEsol, relaxed in VASP, given its energies by single points in our DFT code, corrected for its size, and set against HSE06's band edges", "program": "VASP 6.6.1 for the supercells' structures, with our DFT code for their energies, our DFT code for the band edges and the permittivity, and pydefect 0.10.1 for the correction", "known_error": "Twenty donors' levels were 0.15 eV from measured ones on average, but the seven deeper than 0.1 eV were 0.4 off and the worst 1.4; formation energies were 0.5 eV off for Schottky and Frenkel pairs, nearly all in halides, and a like calculation of neutral oxygen vacancies was 0.8 eV off. All those tests but the oxygen vacancies' had VASP's energies for the supercells, and not our DFT code's. The cells weren't relaxed again in our DFT code, which would usually change the energies only slightly. A capture's relaxation and emission peak are more sensitive to that."}, "notes": ["Only the nearest neighbours are listed, so longer bonds may be left out. In such a compound of Ta, HSE06's gap may be too wide as well as too narrow, and the levels' depths err with it. The edges' error also passes into the formation energies of charged states, and of those with a shallow or localised carrier.", "The remaining notes are on the crystal's structure and ground state.", "In a wide-gap oxide of Ti, V, Nb, Ta, Mo or W, the gap in r²SCAN is typically 0 to 15% below the measured edge of absorption, by our tests."], "caution": "Some of these results are doubtful; see the notes after them.", "structure": {"cell": {"a": 9.807, "b": 5.519, "c": 17.046, "beta": 124.04}, "sites": [["Ca", "2a", 0, 0, 0], ["Ca", "2d", 0.5, 0, 0.5], ["Ca", "4e", 0.0463, 0.0196, 0.395], ["Ca", "4e", 0.2855, 0.5033, 0.7709], ["Ca", "4e", 0.3773, 0.0183, 0.0715], ["Ta", "4e", 0.174, 0.5079, 0.3358], ["Ta", "4e", 0.3322, 0.5105, 0.1641], ["O", "4e", 0.0458, 0.699, 0.7498], ["O", "4e", 0.1226, 0.6154, 0.4238], ["O", "4e", 0.172, 0.1702, 0.5533], ["O", "4e", 0.1979, 0.7039, 0.6293], ["O", "4e", 0.2236, 0.0923, 0.735], ["O", "4e", 0.2638, 0.2103, 0.4038], ["O", "4e", 0.378, 0.6783, 0.3987], ["O", "4e", 0.4434, 0.6183, 0.1069], ["O", "4e", 0.48, 0.2089, 0.2176]], "relaxed_in": "r²SCAN", "starting_structure": "a calculated one from the Materials Project"}, "values": {"host_band_gap_eV": 5.58, "stable_charges": [1, 0], "further_charges_may_be_stable": true, "transition_levels": [{"charges": "+1/0", "above_valence_band_eV": 4.83, "below_conduction_band_eV": 0.75, "kind": "electron localised at the defect"}], "formation_energy_with_fermi_level_at_valence_band_top_eV": {"+1": -2.44, "0": 2.39}, "formation_energy_with_fermi_level_in_mid_gap_eV": 0.35, "growth_for_these_energies": {"favours_the_defect": "most", "chemical_potentials_from_elements_at_0_K_eV": {"Cl": -3.04, "O": -4.61}, "in_equilibrium_with": ["elemental Ta", "solid CaCl₂ from the Materials Project", "solid Ca₂Ta₂O₇ (structure by analogy)"]}, "unpaired_electrons": {"+1": 0, "0": 1}, "capture_of_a_carrier": {"charge_before": 0, "captures": "hole", "zero_phonon_line_eV": 4.83, "relaxation_energy_eV": 0.99, "mean_phonon_energy_meV": 76, "huang_rhys_factor": 13.1, "classical_barrier_to_nonradiative_capture_eV": 3.7, "emission_peak_if_radiative_eV": 3.84, "emission_width_at_300_K_eV": 0.68}}, "ground_state": {"method": "r²SCAN", "program": "our DFT code", "energy_above_hull_meV_per_atom": 0, "magnetic_order": "none"}, "notes_on_the_results": {"notes": ["Charges from +1 to −1 were calculated, in a supercell of 120 atoms whose images lie 11.0 Å apart. There, at one mean-value k-point, away from Γ, VASP relaxed twelve defect structures with PBEsol, and then, with r²SCAN, the best at each charge that the defect held. A relaxation stops, often at its first step in the second functional, once it is predicted to gain under 4 meV more in the first or 8 meV in the second, and that gain is counted. One that runs out of steps may have up to 50 meV left. The size correction (after Kumagai and Oba) uses a static permittivity of 19 to 36 by axis. Of three sites it is on the one that is lowest at a charge of +1, by 0.28 and 0.32 eV in PBEsol. Its other charges were started only there, and on another site its levels may differ. Of the nine sites that O has, only three were calculated.", "Aligned by the mean electrostatic potential, HSE06's valence-band top lies 0.74 eV below r²SCAN's, and its conduction-band bottom 0.34 eV above r²SCAN's, whose gap is 4.50 eV with the supercell's settings. These values leave out spin–orbit coupling, which narrows the ground state's gap by 0.05 eV. Unless it is said below, a deep level stays put while those edges move, so its depth changes by that edge's shift.", "The formation energies and levels are from single points in our DFT code with r²SCAN, at the same k-point, on the structures that VASP relaxed: the perfect cell's and the defect's at a charge of +1, and also as the trapped electron distorts it. The elements' energies are our DFT code's too, as the chemical potentials are. The structures, the spins, the orbitals that decide which states count and the relaxation that follows a capture are VASP's. So are r²SCAN's own gap and band edges above, and the energy by which the perfect crystal traps a carrier, which therefore compares only roughly with the energies here.", "At the level (+1/0) the electron is localised on a single Ta (one with 1 Cl and 5 O neighbours). Its energy is taken from the orbital that it fills, in the distorted cell with that orbital empty, since r²SCAN would spread it out, and moves with the conduction-band bottom from r²SCAN to HSE06. It isn't known whether the defect can turn negative, since no starting structure put a second electron into the first one's distortion.", "At a charge of +1, it has 1 Ta at 2.49 Å, 4 Ca at 2.52 to 2.85 Å and 4 O at 2.91 to 3.04 Å, where O had 1 Ta at 1.93 Å, 4 Ca at 2.30 to 2.93 Å and 4 O at 2.78 to 2.88 Å, and lies 0.3 Å off the site. At a charge of 0 the defect has the localised electron. 69% of its orbital is on one Ta, with 7% on another Ta nearby. The first Ta's 5 bonds to O, of 1.87 to 2.05 Å, lengthen by between 0.01 and 0.10 Å, and its bond to Cl, of 2.49 Å, shortens by 0.06 Å.", "At a charge of 0 the defect can capture a hole from the valence-band top, which frees 4.83 eV. The atoms then move, by 2.0 amu^½ Å in mass-weighted distance, and give 0.99 eV to phonons, so the emission peaks at 3.84 eV. Of that relaxation, 0.32 eV is the correction for the cell's size, mostly for the ions' polarisation beyond it. The motion and its forces are only those within the cell. By the forces that set off that motion, the phonons' mean energy is 76 meV, and so the Huang–Rhys factor is 13. That makes the band 0.65 eV wide at half its height in the cold, and 0.68 eV at 300 K. The two states' parabolas cross 3.7 eV up, which is the classical barrier to capture without light. Any error in HSE06's gap passes into these energies. Stiff modes rule the phonons' mean energy, so the Huang–Rhys factor is a lower bound. The hole is taken from its band's edge, though by this method it first traps itself in this crystal, by 1.06 eV, which would lower the zero-phonon line by as much. In our tests in GaN, this method's emission peaks were 0.15 to 0.9 eV too low.", "At a charge of −1 the extra electrons spread widely from each of the search's usual starting structures that settled in PBEsol, whose conduction band lies too low. So four distorted starting structures were relaxed again at a k-point where that band lies 0.12 eV higher. None gave a settled structure with those electrons localised in the gap. A DX centre isn't ruled out.", "By this method an electron also traps itself in the perfect crystal, by 0.35 eV, so no more than the rest of its depth binds it to the defect.", "Cl₂ and O₂ are taken as no richer than at 1000 K and 1 bar, and all else is at 0 K. With the Fermi level less than 2.44 eV above the valence-band top its energy is below zero, so it would form until it had pushed the Fermi level back. The supercell's shape and volume were held, and the strain around this Cl reaches its images, so the formation energies may be too high or too low."]}, "run_times": {"this_property": ["Our DFT code, r²SCAN single point (60 atoms, 16 k-points): 13 s on 16 vCPUs (AMD EPYC).", "Our DFT code, HSE06 single point with band energies (60 atoms, 8 k-points, bands at 3 k-points): 5.3 min on 32 vCPUs (AMD EPYC).", "Our DFT code, r²SCAN single point with band energies (60 atoms, 30 k-points, bands at 4 k-points): 22 s on 16 vCPUs (AMD EPYC).", "Our DFT code, r²SCAN DFPT Γ-point phonons, permittivity and Born charges with their ground state (60 atoms, 16 k-points, further k-points of its own for the field's response): 6.3 min on 16 vCPUs (AMD EPYC).", "pydefect, finite-size charge corrections, 15 runs: 2 to 4 s each on 4 vCPUs (AMD EPYC), summing to 40 s.", "Our DFT code, r²SCAN single point, 3 runs (120 atoms, 1 k-point): from 19 s to 1.9 min (charged cell) on 4 vCPUs (Intel Xeon), summing to 3.7 min.", "Our DFT code, r²SCAN single point with band energies (60 atoms, 30 k-points, bands at 12 k-points): 5.3 min on 4 vCPUs (Intel Xeon).", "Its runs, timed or not, include those on the perfect crystal, and any on an element, but not those behind its hull of competing phases."]}}